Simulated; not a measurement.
{"formula": "Cs3Cu2HgCl9", "space_group": "P-3m1", "property": "magnetic ground state among collinear orders", "method": {"name": "r²SCAN+U+rVV10 (U = 3 eV on Cu)", "program": "dft", "known_error": "It can choose the wrong order, or give one to a crystal that really has none, and on three antiferromagnets of divalent Cu in our tests, r²SCAN with a U made the strongest coupling 1.3 to 1.9 times the measured one. Its competing phases and elements may have used any of our builds. Put on one zero, their energies agreed within 0.13 meV per atom in nine of ten, but about one magnetic run in fifty ended in another state."}, "notes": ["The moments are spins alone, and a site's is that within a sphere whose radius is about 0.4 of its atom's shortest bond.", "A label such as Cl1 counts that element's sites, in the structure's order.", "The values with spin–orbit coupling rest on a further run, with no atom moved and the spins started along c. All the others leave it out.", "The polarisation is averaged over about 0.1 eV."], "caution": "Some of these results are doubtful; see the notes after them.", "structure": {"cell": {"a": 7.087, "c": 8.695}, "sites": [["Cs", "1a", 0, 0, 0], ["Cs", "2d", "1/3", "2/3", 0.333], ["Cu", "2d", "1/3", "2/3", 0.8459], ["Hg", "1b", 0, 0, 0.5], ["Cl", "3e", 0.5, 0, 0], ["Cl", "6i", 0.1736, 0.8264, 0.6779]], "relaxed_in": "r²SCAN+U+rVV10 (U = 3 eV on Cu)", "starting_structure": "a calculated one from the Alexandria database"}, "values": {"magnetic_order": "ferromagnetic", "kind_of_order_is_decided_in_this_method": false, "net_moment_μB_per_formula_unit": 0.92, "magnetisation_T": 0.028, "site_moments_μB": {"Cu": 0.25, "Cl1": 0.07}, "spin_polarisation_at_fermi_level_percent": 13, "with_spin_orbit": {"sizes_of_spin_moments_μB": {"Cu": 0.26}, "net_spin_moment_μB_per_formula_unit": 0.97}, "without_it_on_the_same_k_points": {"sizes_of_spin_moments_μB": {"Cu": 0.26}, "net_spin_moment_μB_per_formula_unit": 0.97}, "list_of_orders": [{"order": "spins opposed in none of the Cu–Cu pairs at 4.89 Å and all at 7.27 Å (0.4 μB on Cu)", "energy_meV_per_magnetic_atom": -6.8}, {"order": "spins opposed in 1/3 of the Cu–Cu pairs at 4.89 Å and 1/3 at 7.27 Å", "energy_meV_per_magnetic_atom": -4.9}, {"order": "parallel spins", "energy_meV_per_magnetic_atom": 0}, {"order": "spins opposed in 1/3 of the Cu–Cu pairs at 4.89 Å and 2/3 at 7.27 Å", "energy_meV_per_magnetic_atom": 3.6}, {"order": "spins opposed in all of the Cu–Cu pairs at 4.89 Å and none at 7.27 Å", "energy_meV_per_magnetic_atom": 17.7}]}, "ground_state": {"method": "r²SCAN+U+rVV10", "program": "dft", "energy_above_hull_meV_per_atom": 53}, "notes_on_the_results": {"notes": ["By their coarse meshes of k-points, the list's energies can be several meV off.", "The magnetic order is undecided, since the lowest states are too close to rank with confidence. One of them has opposed spins and no net moment, and the values are for another. The pairs that Cl bridges at over 140° are Cu–Cl–Cu at 4.89 Å (180°).", "This is the lowest state found from nine collinear starts. The list's distances and energies, per Cu, are from rougher runs with fewer k-points, on the structure relaxed from parallel spins. With the full k-points, and relaxed only where that promised a gain, the best other state lies 2.9 meV per Cu higher. The list leaves out further states, from +7.3 up.", "The electrons with a U may settle in several states, and this is the lowest that a search found in this cell.", "The ground state's Fermi level lies about 0.7 eV below a gap of about 0.8 eV, with 2 holes between them for every 15 atoms. It isn't a half-metal: the majority spin has a gap of 1.25 eV, but the Fermi level lies 0.28 eV below it.", "The crystal comes out as a metal with its U, which suits insulators: a U favours moments, and an order of charges or orbitals that would open a gap can be missed."]}}